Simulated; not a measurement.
{"formula": "La4AgGa2", "space_group": "R-3m", "property": "electric field gradients and quadrupole couplings", "method": {"name": "r²SCAN", "program": "dft", "known_error": "In our tests on 74 crystals, none a known magnet or with a U, 83 quadrupole couplings lay typically 10% from the measured ones, but small ones can be far off, and in four salts with nearly degenerate d orbitals Fe's Mössbauer splittings were mostly 1.6 to 3 times too large."}, "notes": ["The gradients are for atoms at rest. Vzz is the tensor's principal value of largest size. A coupling is the size of eQVzz/h, for the isotope's tabulated quadrupole moment Q (Stone, IAEA, INDC(NDS)-0833, 2021). A site's number counts its element's sites in the structure's order.", "The gradients are those of the magnetic state, whose order, uneven filling of the orbitals or slight distortion can give a site a gradient or an asymmetry that the structure's symmetry forbids. Where it makes a site's atoms differ, the largest is given. An NQR line leaves out the hyperfine field of that order, which would split it."], "caution": "Some of these results are doubtful; see the notes after them.", "values": {"sites": {"La1": {"Vzz_1e21_V_per_m2": -5.8, "asymmetry": 0.0, "isotope": "139La", "quadrupole_coupling_size_MHz": 28.9, "highest_NQR_line_MHz": 6.19}, "La2": {"Vzz_1e21_V_per_m2": 4.34, "asymmetry": 0.0, "isotope": "139La", "quadrupole_coupling_size_MHz": 21.6, "highest_NQR_line_MHz": 4.63}, "Ag": {"Vzz_1e21_V_per_m2": 1.27, "asymmetry": 0.0}, "Ga": {"Vzz_1e21_V_per_m2": 0.51, "asymmetry": 0.0, "Vzz_axis": "along c (towards a neighbouring La)", "isotope": "69Ga", "quadrupole_coupling_size_MHz": 2.12, "highest_NQR_line_MHz": 1.06}}}, "structure": {"cell": {"a": 5.324, "c": 25.589}, "sites": [["La", "6c", 0, 0, 0.1279], ["La", "6c", 0, 0, 0.3798], ["Ag", "3a", 0, 0, 0], ["Ga", "6c", 0, 0, 0.2505]], "relaxed_in": "r²SCAN", "starting_structure": "a calculated one from the Alexandria database"}, "ground_state": {"method": "r²SCAN", "program": "dft", "energy_above_hull_meV_per_atom": 73, "magnetic_order": "ferromagnetic", "kind_of_order_is_decided_in_this_method": false}, "notes_on_the_results": {"notes": ["By Löwdin's projections, Ga's p orbital along the axis of Vzz holds 0.83 electrons, and the two across it 0.84 each on average. These counts move charge from anions to cations, so they compare only between sites with like neighbours, and to about 0.03 electron. In our tests an imbalance of under 0.2 electron followed the gradient poorly.", "At La1, La2 and Ag, a coarser mesh of k-points may change the gradient by up to a quarter, or by 0.04 × 10²¹ V/m² where it is small.", "The remaining notes are on the crystal's structure and ground state.", "The magnetic order is undecided, since the lowest states are too close to rank with confidence. DFT often gives a metal weak moments that the real one lacks, so this one's may not be real."]}, "run_times": {"this_property": ["r²SCAN single point with electric field gradients, 2 runs (7 atoms, spin-polarised): 33 s (864 k-points) and 65 s (2,048 k-points) on 16 vCPUs (AMD EPYC).", "r²SCAN single point (7 atoms, 500 k-points, spin-polarised): 26 s on 16 vCPUs (AMD EPYC).", "Together these used 33 vCPU-minutes."]}}